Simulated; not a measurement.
{"formula": "YMgPdIn", "space_group": "F-43m", "property": "Bader charges", "method": {"name": "r²SCAN, with Bader's analysis of the density", "program": "our DFT code", "known_error": "In our tests on over 100 crystals, our DFT code's and VASP's mean charges of an element differed by 0.01 e in the median, and by about 0.3 e at most, in perchlorates, where our DFT code's match a calculation with all the electrons."}, "notes": ["A Bader charge is not an oxidation state: in a salt it's usually smaller, and in an alloy it also counts how the atoms share the space.", "Our own script averages the atoms' charges, and gives any maximum of the density on a bond between two like atoms of a non-metal or metalloid to those atoms.", "Electrons between the atoms, as in an electride, count as an atom's unless the density has a maximum there."], "values": {"mean_charges_e": {"Y": 1.57, "Mg": 1.53, "Pd": -1.73, "In": -1.36}, "mean_basin_volumes_Å3": {"Y": 15.9, "Mg": 6.8, "Pd": 30.3, "In": 32.1}}, "structure": {"cell": {"a": 6.98}, "sites": [["Y", "4a", 0, 0, 0], ["Mg", "4b", 0.5, 0.5, 0.5], ["Pd", "4c", 0.25, 0.25, 0.25], ["In", "4d", 0.75, 0.75, 0.75]], "relaxed_in": "r²SCAN", "starting_structure": "a calculated one from the Alexandria database"}, "ground_state": {"method": "r²SCAN", "program": "our DFT code", "energy_above_hull_meV_per_atom": 118, "magnetic_order": "none"}, "run_times": {"this_property": ["Our DFT code, r²SCAN single point with Bader charges (4 atoms, 14×14×14 k-mesh): 18 s on 4 vCPUs (Intel Xeon)."]}}